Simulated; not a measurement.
{"formula": "Tl3Cd2SbO6", "space_group": "C2/m", "property": "refractive index and optical absorption", "method": {"name": "r²SCAN by independent particles, moved to HSE06's gap, without excitons, local fields, phonons or spin–orbit coupling", "program": "dft", "known_error": "In our tests on 54 crystals with direct gaps over 1.2 eV, it missed the refractive index measured below the gap by 3% on average, while Abbe numbers were about a quarter too high, and absorption near the edge was often only half the measured."}, "notes": ["If p, d or f levels of Tl and Sb form a band edge, spin–orbit coupling mixes them, which can brighten a weak or forbidden transition, though not one that parity forbids, and can shrink the spread between polarisations.", "The onsets share the error of HSE06's gap. In our tests on 31 oxides and halides of Zn, Cd, Ga, In, Ge, Sn or Sb, HSE06's gap was nearly always narrower than the measured one, by 0.55 eV on average.", "Coordinates of k are in the reciprocal axes of the conventional cell.", "The remaining notes are on the crystal's structure and ground state.", "The gap of an oxide of Zn, Cd, In or tetravalent Sn in r²SCAN is often half the real one.", "With spin–orbit coupling a gap in r²SCAN is usually too narrow, so it needn't be nearer the real one than the gap without."], "caution": "Some of these results are doubtful; see the notes after them.", "structure": {"cell": {"a": 5.819, "b": 10.154, "c": 6.602, "beta": 105.36}, "sites": [["Tl", "2a", 0, 0, 0], ["Tl", "4g", 0, 0.3296, 0], ["Cd", "4h", 0, 0.1666, 0.5], ["Sb", "2d", 0, 0.5, 0.5], ["O", "4i", 0.2771, 0, 0.6925], ["O", "8j", 0.2048, 0.3568, 0.6661]], "relaxed_in": "r²SCAN", "starting_structure": "a calculated one from the Alexandria database"}, "values": {"refractive_index_at_long_wavelengths": 2.58, "electronic_permittivity": 6.67, "refractive_index_at_589_nm": 2.94, "refractive_index_at_589_nm_by_polarisation": {"nearly perpendicular to the bc plane": 2.9, "at 9° from c": 2.95, "along b": 2.97}, "birefringence_at_long_wavelengths": 0.078, "birefringence_at_589_nm": 0.07, "abbe_number": null, "onset_of_direct_absorption_at_1_per_μm_eV": 2.21, "onset_above_band_gap_eV": 0.78, "onset_of_direct_absorption_at_10_per_μm_eV": 2.77, "direct_absorption_at_589_nm_per_μm": 0.39, "efficiency_of_an_ideal_solar_cell_0.5_μm_thick_by_direct_absorption_percent": 12.3}, "ground_state": {"method": "r²SCAN", "program": "dft", "energy_above_hull_meV_per_atom": 40, "magnetic_order": "none"}, "notes_on_the_results": {"notes": ["Every transition is moved up by 0.55 eV, which makes the least direct gap 1.89 eV, as in HSE06. The band gap in HSE06 is 1.43 eV, and without phonons nothing is absorbed between the two.", "The transition across r²SCAN's least direct gap, at the zone-boundary point k = (0, 0, 0.5), is weak: its Kane energy 2|p|²/m is 0.71 eV, as a mean over polarisations. The first transition at that point whose mean Kane energy is 1 eV or more lies 0.34 eV higher.", "Direct absorption that is under 1 per μm, but can still matter in a thick piece, begins at the least direct gap of 1.89 eV.", "Some polarisation reaches 1 per μm at 2.00 eV, and at 2.51 eV all of them do, a spread of 0.51 eV. The first polarisation lies nearly perpendicular to the ab plane and the last at 3° from a, 81° apart. In between, the strongest absorption falls back to 0.95 per μm, at 2.11 eV.", "Up to 9 eV, the mean ε₂, smoothed by 0.1 eV, has peaks of 8.0 at 3.2 eV and 5.1 at 7.9 eV.", "Light of 589 nm lies above the direct gap, so the index there is the real part of a complex one, which we haven't tested and which can change fast with the wavelength. The mean index rises by 0.4301 from 656 to 486 nm, for an Abbe number of 4.5, which doesn't count, since the crystal absorbs at or near those wavelengths.", "Sunlight (AM1.5G) offers 31.8 mA/cm² above the band gap of 1.43 eV, of which a film 500 nm thick on a mirror, with no reflection at its front, absorbs 12.1 by direct transitions. With only the radiative loss of a perfect absorber with that gap, a film's efficiency would be 12.3%. With so indirect a gap a real film also absorbs with a phonon's help, as silicon does, and could be far more efficient.", "Spin–orbit coupling, which is left out, narrows the least direct gap by 0.07 eV, and may move the onsets by as much."]}, "run_times": {"this_property": ["HSE06 single point with band energies (12 atoms, 100 k-points, bands at 6 k-points): 19 s on 16 vCPUs (AMD EPYC).", "r²SCAN single point with independent-particle optics (12 atoms, 100 k-points, 105 bands, k·p interpolation between the k-points): 67 s on 4 vCPUs (Intel Xeon).", "r²SCAN single point with independent-particle optics (12 atoms, 100 k-points, 1 k-point for the optics, 17 empty bands): 17 s on 4 vCPUs (Intel Xeon).", "Together these used 11 vCPU-minutes."]}}